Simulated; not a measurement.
{"formula": "SrRu2O6", "space_group": "P-31m", "property": "phonon spectrum", "method": {"name": "harmonic phonons by finite displacements in r²SCAN", "program": "The DFT code for the forces and phonopy 4.13 for the interpolation, with our own scripts for the force constants and sums", "known_error": "In our tests of r²SCAN on magnetic insulators, mostly with a U, the highest optical frequency at Γ, without any longitudinal shift, was typically 1% from the measured one and at worst 35% (17 crystals), and the entropy, which lacks the spins' part, up to 22% too low (4)."}, "notes": ["The force constants are from frozen waves at 4 distinct wavevectors, on a superlattice that is at least 10 Å across.", "The LO–TO splitting is from Born charges and ε∞ found by perturbation theory with PBEsol+U, on the crystal as relaxed in PBEsol+U, so the longitudinal modes and the highest frequency are less sure than the rest.", "The sums over the modes are given whether or not the crystal survives to each temperature, and leave out anharmonicity, thermal expansion and the spins' part.", "An instability between the calculated wavevectors could be missed, as could a weak one to a uniform strain.", "The Debye temperature is that of a Debye spectrum with the same mean frequency, and can lie far from the usual one, which rests on the sound waves.", "The dispersion's lines are in the reciprocal axes of the conventional cell, and run from Γ up to the wave that doubles the primitive cell. A point with * is interpolated, which is least sure for the lowest branches, and can make a real mode imaginary. At ζ = 0 the longitudinal modes have their shift for that direction.", "The remaining notes are on the crystal's structure and ground state.", "r²SCAN can choose the wrong magnetic order, or give one to a crystal that really has none."], "caution": "The crystal's structure or ground state is in some doubt; see the notes after the results.", "structure": {"cell": {"a": 5.216, "c": 5.254}, "sites": [["Sr", "1a", 0, 0, 0], ["Ru", "2d", "1/3", "2/3", 0.5], ["O", "6k", 0.379, 0, 0.2998]], "relaxed_in": "r²SCAN", "starting_structure": "a calculated one from the Materials Project"}, "values": {"has_imaginary_modes": false, "highest_frequency_cm-1": 661, "optical_frequencies_at_gamma_cm-1": [126, 126, 128, 171, 220, 220, 247, 304, 304, 329, 334, 334, 468, 468, 476, 508, 508, 540, 542, 542, 581, 581, 649, 650], "frequencies_at_zone_boundary_cm-1": {"L": [44, 77, 111, 120, 127, 142, 206, 211, 213, 252, 268, 276, 280, 330, 347, 443, 512, 518, 525, 526, 549, 562, 570, 578, 603, 638, 650], "M": [62, 83, 109, 113, 123, 133, 209, 215, 221, 253, 258, 282, 288, 322, 340, 445, 512, 513, 521, 530, 530, 539, 585, 587, 626, 641, 661], "A": [66, 66, 95, 108, 108, 174, 178, 201, 201, 253, 315, 315, 316, 333, 333, 473, 473, 476, 520, 520, 540, 540, 566, 566, 642, 645, 648]}, "dispersion_cm-1": {"(ζ, 0, 0)": {"ζ = 0": [0, 0, 0, 126, 128, 133, 171, 220, 220, 247, 304, 321, 329, 334, 334, 468, 476, 508, 508, 540, 542, 542, 581, 581, 645, 649, 650], "ζ = 1/4*": [41, 57, 106, 112, 128, 139, 165, 215, 224, 251, 293, 299, 305, 327, 338, 451, 493, 517, 521, 529, 530, 547, 583, 583, 636, 646, 655], "ζ = 1/2": [62, 83, 109, 113, 123, 133, 209, 215, 221, 253, 258, 282, 288, 322, 340, 445, 512, 513, 521, 530, 530, 539, 585, 587, 626, 641, 661]}, "(ζ, ζ, 0)": {"ζ = 0": [0, 0, 0, 126, 128, 133, 171, 220, 220, 247, 304, 321, 329, 334, 334, 468, 476, 508, 508, 540, 542, 542, 581, 581, 645, 649, 650], "ζ = 1/3*": [88, 88, 114, 114, 121, 134, 201, 209, 209, 271, 271, 290, 290, 295, 344, 444, 505, 505, 512, 526, 526, 542, 592, 592, 631, 650, 650], "ζ = 1/2": [62, 83, 109, 113, 123, 133, 209, 215, 221, 253, 258, 282, 288, 322, 340, 445, 512, 513, 521, 530, 530, 539, 585, 587, 626, 641, 661]}, "(0, 0, ζ)": {"ζ = 0": [0, 0, 0, 126, 126, 169, 171, 220, 220, 253, 304, 304, 329, 334, 334, 468, 468, 476, 508, 508, 542, 542, 581, 581, 629, 649, 650], "ζ = 1/4*": [43, 43, 65, 119, 119, 173, 175, 210, 210, 252, 310, 310, 323, 334, 334, 471, 471, 476, 513, 513, 541, 541, 574, 574, 634, 648, 649], "ζ = 1/2": [66, 66, 95, 108, 108, 174, 178, 201, 201, 253, 315, 315, 316, 333, 333, 473, 473, 476, 520, 520, 540, 540, 566, 566, 642, 645, 648]}}, "density_of_states": {"bin_width_cm-1": 40, "percent_of_modes": [0, 5, 9, 7, 4, 7, 6, 10, 6, 0, 0, 4, 9, 13, 8, 5, 6]}, "mean_frequency_cm-1": 359, "mean_frequency_by_element_cm-1": {"Sr": 121, "Ru": 253, "O": 434}, "debye_temperature_of_the_mean_frequency_K": 689, "widest_gap_cm-1": 91, "branch_groups": [{"branches": 9, "range_cm-1": [0, 232], "kinetic_energy_percent": {"Ru": 36, "Sr": 32, "O": 32}}, {"branches": 6, "range_cm-1": [247, 352], "kinetic_energy_percent": {"O": 69, "Ru": 29}}, {"branches": 12, "range_cm-1": [443, 661], "kinetic_energy_percent": {"O": 92}}], "zero_point_energy_meV_per_atom": 66.8, "vibrational_free_energy_meV_per_atom": {"50 K": 67, "100 K": 65, "200 K": 55, "298 K": 39, "600 K": -48, "1000 K": -219}, "vibrational_entropy_J_per_K_mol_atoms": {"50 K": 1.6, "100 K": 5.2, "200 K": 13.0, "298 K": 19.7, "600 K": 34.7, "1000 K": 46.8}, "isochoric_heat_capacity_J_per_K_mol_atoms": {"50 K": 3.2, "100 K": 7.8, "200 K": 14.9, "298 K": 18.9, "600 K": 23.1, "1000 K": 24.2}, "isochoric_specific_heat_at_298_K_J_per_g_K": 0.442, "mean_on_site_force_constant_N_per_m": {"Sr": 87, "Ru": 537, "O": 204}, "rms_displacement_along_one_axis_at_298_K_Å": {"Sr": 0.091, "Ru": 0.071, "O": 0.093}, "rms_displacement_along_one_axis_at_0_K_Å": {"Sr": 0.042, "Ru": 0.033, "O": 0.057}, "rms_displacement_by_axis_at_298_K_Å": {"Sr": {"c": 0.079, "perpendicular to c": 0.097}, "Ru": {"c": 0.081, "perpendicular to c": 0.065}, "O": {"c": 0.1, "perpendicular to c": 0.089}}}, "measured": ["Measured: highest zone-centre phonon 632.5 cm⁻¹ (layered hexagonal, Ru honeycomb, powder, 300 K, polarized Raman)."], "ground_state": {"method": "r²SCAN", "program": "dft", "energy_above_hull_meV_per_atom": 0, "magnetic_order": "antiferromagnetic"}, "notes_on_the_results": {"notes": ["The optical frequencies at Γ are without the shift of the longitudinal modes, which takes none above the highest.", "The zone's boundary is listed only where a wave doubles the cell. The softest mode there has 40% of its kinetic energy on Sr, 39% on Ru and 21% on O, and moves the atoms mostly perpendicular to c. Sr moves furthest.", "The forces are those of its calculated antiferromagnetic order at 0 K.", "The remaining notes are on the crystal's structure and ground state.", "Without a U, the gap in r²SCAN of a compound with moments on an open d shell can be several times too narrow.", "The ground state leaves out spin–orbit coupling, which is strong on Ru, and can change or remove the moments, and with them the order and any gap."]}, "run_times": {"this_property": ["r²SCAN single point (18 atoms, 108 k-points, spin-polarised): 16 s on 4 vCPUs (AMD EPYC).", "r²SCAN single point, 28 runs (spin-polarised): from 20 s (18 atoms, 108 k-points) to 1.7 min (36 atoms, 54 k-points) on 16 vCPUs, summing to 21 min.", "PBEsol+U single point, 2 runs (18 atoms, spin-polarised): 14 s (196 k-points) and 15 s (48 k-points) on 4 vCPUs (AMD EPYC).", "PBEsol+U relaxation (18 atoms, 48 k-points, spin-polarised, 4 steps): 24 s on 4 vCPUs (AMD EPYC).", "PBEsol+U single point with band energies, 3 runs (18 atoms, 196 k-points, spin-polarised): from 7 s (bands at 36 k-points) to 22 s (bands at 16 k-points) on 16 vCPUs, summing to 39 s.", "PBEsol+U DFPT permittivity and Born charges with their ground state (18 atoms, 108 k-points, 144-point k-mesh for the field's response in a reduced basis, spin-polarised): 85 s on 16 vCPUs (AMD EPYC).", "phonopy, phonon spectrum and thermal properties from given force constants (9 atoms): 3 s on 4 vCPUs (Intel Xeon).", "phonopy, phonon density of states from given force constants (9 atoms): 2 s on 4 vCPUs (Intel Xeon).", "phonopy, phonon dispersion from given force constants (9 atoms): 2 s on 4 vCPUs (Intel Xeon).", "Together these used 6.1 vCPU-hours."]}}